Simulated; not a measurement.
{"formula": "ZrTiSnC", "space_group": "P6_3mc", "property": "plasma frequency and Fermi velocity", "method": {"name": "r²SCAN", "program": "The DFT code and BoltzTraP2 26.3.1", "known_error": "In our tests on 28 metals, its plasma frequencies missed the measured ones by 13% in the median and were mostly too high, most of all in the magnets Fe and FeSn, at 1.7 and 2.6 times the measured."}, "notes": ["BoltzTraP2 interpolated the bands from 5740 irreducible k-points. The sums over the Fermi surface are at 300 K, without spin–orbit coupling. The plasma frequency is Drude's, unscreened. All electrons are taken to have one mean free path λ, which isn't calculated. Correlations that make electrons heavier are left out."], "values": {"plasma_frequency_eV": 4.65, "rms_fermi_velocity_1e5_m_per_s": 5.83, "resistivity_times_mean_free_path_1e-16_ohm_m2": 14.2, "lowest_plasma_frequency_eV": 3.22, "highest_plasma_frequency_eV": 5.21, "resistivity_times_mean_free_path_along_best_axis_1e-16_ohm_m2": 11.4, "resistivity_times_mean_free_path_along_worst_axis_1e-16_ohm_m2": 28.0}, "structure": {"cell": {"a": 3.27, "c": 14.239}, "sites": [["Zr", "2b", "1/3", "2/3", 0], ["Ti", "2b", "1/3", "2/3", 0.3339], ["Sn", "2b", "1/3", "2/3", 0.6733], ["C", "2a", 0, 0, 0.4083]], "relaxed_in": "r²SCAN", "starting_structure": "a calculated one from the Open Quantum Materials Database"}, "ground_state": {"method": "r²SCAN", "program": "dft", "energy_above_hull_meV_per_atom": 31, "magnetic_order": "none"}, "notes_on_the_results": {"notes": ["The plasma frequency is 5.21 eV in the ab plane and 3.22 along c, with a root mean square of 4.65. On their own k-mesh, these sums have 0.40 states per eV and atom at the Fermi level.", "The resistivity times λ is 11.4 × 10⁻¹⁶ Ω m² in the ab plane and 28.0 along c, with a harmonic mean of 14.2."]}, "run_times": {"this_property": ["r²SCAN single point with band energies, 2 runs (8 atoms, 432 k-points): 19 s (bands at 72 k-points) and 26 s (bands at 132 k-points) on 4 vCPUs (AMD EPYC).", "r²SCAN single point with band energies, 11 runs (8 atoms, 432 k-points): from 12 s (bands at 320 k-points) to 46 s (bands at 1,913 k-points) on 16 vCPUs, summing to 4.0 min.", "BoltzTraP2, band interpolation and Boltzmann transport, 5 runs (8 atoms, 7 bands): from 8 s (132 irreducible k-points) to 42 s (2,030 irreducible k-points) on 4 vCPUs (Intel Xeon), summing to 84 s.", "BoltzTraP2, band interpolation and Boltzmann transport (8 atoms, 7 bands, 5,740 irreducible k-points): 3.4 min on 32 vCPUs (AMD EPYC).", "Together these used 3.0 vCPU-hours."]}}